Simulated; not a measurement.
{"formula": "Ce3PN5", "space_group": "I4/mcm", "property": "a calculation that gave no result", "of": {"calculation": "an absorption spectrum", "settings": {"gap": "HSE06", "wavelength": 589, "thickness": 500}}, "method": {"name": "an absorption spectrum, for the crystal as relaxed in r²SCAN", "program": "dft"}, "notes": ["The remaining notes are on the crystal's structure and ground state.", "r²SCAN leaves the 4f electron of trivalent Ce at the Fermi level, which can make an insulator a metal. A partly filled 4f shell has several states in r²SCAN, and a calculation can end in one that is up to 0.1 eV per atom above the lowest.", "Beside the open 4f shell of trivalent Ce, Eu or Yb, the gap in r²SCAN usually opens at the 4f levels, and was 4 to 8 times too narrow in our tests on five oxides.", "r²SCAN can choose the wrong magnetic order, or give one to a crystal that really has none."], "structure": {"cell": {"a": 6.651, "c": 10.865}, "sites": [["Ce", "4a", 0, 0, 0.25], ["Ce", "8h", 0.179, 0.679, 0], ["P", "4b", 0, 0.5, 0.25], ["N", "4c", 0, 0, 0], ["N", "16l", 0.1361, 0.6361, 0.3462]], "relaxed_in": "r²SCAN", "starting_structure": "a calculated one from the Alexandria database"}, "ground_state": {"method": "r²SCAN", "program": "dft", "energy_above_hull_meV_per_atom": 0, "magnetic_order": "ferromagnetic"}, "notes_on_the_results": {"notes": ["The electrons settled in another state when the spectrum was calculated."]}, "run_times": {"this_calculation": ["r²SCAN single point with independent-particle optics, stopped by an error (18 atoms, 6×6×6 k-mesh, 125 empty bands, spin-polarised): 2.0 min on 16 vCPUs (Intel Xeon).", "r²SCAN single point with independent-particle optics (18 atoms, 6×6×6 k-mesh, 1 k-point for the optics, 93 empty bands, spin-polarised): 2.8 min on 16 vCPUs (Intel Xeon).", "Together these used 76 vCPU-minutes."]}}